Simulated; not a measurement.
{"guest": "Ir", "face": "NiSi₂(111)", "about": "Ir in place of Si, from the face inwards. That bears on whether it gathers at the face of a growing film of NiSi2, or is buried in it. The face was cut from the crystal with a = 5.44 Å, with Si outermost.", "method": "Plane-wave PAW DFT in VASP 6.6.1, with its usual datasets at 450 eV. rev-vdW-DF2 made the structures, from the proposals of the learned potential PET-MAD. RPBE, BEEF-vdW and r²SCAN+rVV10 are single points on those, with all lengths scaled to each one's own lattice. The face is an ideal one, in a small cell with no other defect, and energies are electronic unless they say otherwise. The slab is Ni16Si32, 10.9 Å thick with its lowest 16 atoms held, in a cell of 0.51 nm² by 24.5 Å. Its k-mesh is 3×3 for structures and 5×5 for energies, which are extrapolated from a Gaussian smearing of 0.2 eV, and have a dipole correction. The slab's runs have no spin, and each state was tested for a magnet from one start in rev-vdW-DF2. Against rev-vdW-DF2's, lengths are +0.8% in RPBE, +0.3% in BEEF-vdW, -1.0% in r²SCAN+rVV10. The guest is counted from solid Ir, and the atom that it replaces from solid Si, which needn't be in equilibrium with this compound.", "search": "One Si atom was replaced in each of 4 of its planes. At each site, PET-MAD relaxed 32 starts up to 1.5 Å off the site, and DFT the lowest one or two that stayed within 2.4 Å of it and left the other atoms on theirs. Any structure in which whole planes of the film had slid was set aside, even if lower, since these values are for the unfaulted film. The guest may be lower between the atoms, on top of the face, or where a neighbour has filled the site, none of which is sought here, and nor is any barrier.", "known_errors": ["Our check against measurements, mostly quoted ones, had only lone atoms in pure metals, with no halogen and only two on a lattice site. It added the interstitials' zero-point energies. For the deepest H's energy against the enthalpy of solution in the bulk, in 14 cases (H), rev-vdW-DF2 was off by a mean 0.11 eV (24% of their mean size), and by 21% in the changes between them, which met our mark. The first figure is 42% in RPBE, 52% in BEEF-vdW and 23% in r²SCAN+rVV10. For the face's state against the deepest, beside the enthalpy of segregation, in 15 cases (C, S, Si and H), rev-vdW-DF2 was off by a mean 0.29 eV (23% of their mean size), and by 56% in the changes between them, which missed our mark. The first figure is 25% in RPBE, 25% in BEEF-vdW and 30% in r²SCAN+rVV10. Those on a lattice site were off by 0.70 eV (50%) and 0.75 eV (79%), against measurements that we had marked beforehand as weak.", "In random samples, the differences between a case's states and tops moved by a mean 0.01 eV (1% of their mean size) and at most 0.10 eV, in 174 cases, with two more k-points each way in rev-vdW-DF2. Lone atoms' formation energies then moved by a mean 0.01 eV (1% of their mean size) and at most 0.14 eV, in 171 cases. The Bader charges' grid wasn't tested.", "Our DFT code, a second code with its own datasets, differed on the energies between states and tops by a mean 0.02 eV (1% of their mean size) and at most 0.14 eV, in 122 cases, and in r²SCAN+rVV10 by a mean 0.02 eV (1% of their mean size) and at most 0.15 eV, in 122 cases. It didn't repeat the formation energies.", "On lattice sites, a larger slab moved those differences in rev-vdW-DF2 by a mean 0.11 eV (13% of their mean size) and at most 0.53 eV, in 18 cases, and the formation energies by a mean 0.09 eV (5% of their mean size) and at most 0.59 eV, in 20 cases.", "Between the atoms, a larger slab moved those differences in rev-vdW-DF2 by a mean 0.08 eV (4% of their mean size) and at most 0.37 eV, in 9 cases, and the formation energies by a mean 0.05 eV (4% of their mean size) and at most 0.20 eV, in 9 cases.", "With three times the starts, on the same potential, 1 of 119 states and 1 of 15 tops were new or over 0.05 eV lower."], "sites": [{"site_under_the_outermost_atoms_Å": 0.0, "the_guest_lies": "beside or over the vacancy, rather than in it", "formation_energy_eV": {"rev-vdW-DF2": 0.78, "RPBE": 0.49, "BEEF-vdW": 0.48, "r²SCAN+rVV10": 0.84, "range": "0.36 eV, 56% of their mean size", "signs": "agree"}, "energy_over_that_at_4.6_Å_eV": {"rev-vdW-DF2": 0.88, "RPBE": 0.61, "BEEF-vdW": 0.62, "r²SCAN+rVV10": 0.76, "range": "0.27 eV, 38% of their mean size", "signs": "agree"}, "in_rev-vdW-DF2": {"move_off_the_site_Å": 2.22, "height_over_the_clean_face's_outermost_atoms_Å": -2.22, "nearest_neighbours_Å": {"Si": [2.49, 2.5, 2.5, 2.5, 2.5, 2.51, 2.51], "Ni": [2.71, 2.71, 2.71, 2.72, 2.72, 2.72]}, "bader_charge_e": -1.09, "largest_move_of_a_film_atom_Å": 0.25, "it_and_its_neighbours_Å": "Ir 0.00 0.00 -2.22; Si 0.00 0.00 -4.71; Si 0.00 -2.36 -3.05; Si -2.04 1.18 -3.05; Si 2.04 1.18 -3.05; Si -1.98 -1.14 -1.20; Si 1.98 -1.14 -1.20; Si 0.00 2.29 -1.20; Ni 0.00 -2.29 -0.76; Ni -1.98 1.14 -0.76; Ni 1.98 1.14 -0.76; Ni 1.93 -1.11 -3.78; Ni 0.00 2.23 -3.78; Ni -1.93 -1.11 -3.78"}}, {"site_under_the_outermost_atoms_Å": 1.4, "the_guest_lies": "in the site", "formation_energy_eV": {"rev-vdW-DF2": 0.19, "RPBE": 0.08, "BEEF-vdW": 0.1, "r²SCAN+rVV10": 0.36, "range": "0.28 eV, 153% of their mean size", "signs": "agree"}, "energy_over_that_at_4.6_Å_eV": {"rev-vdW-DF2": 0.28, "RPBE": 0.2, "BEEF-vdW": 0.24, "r²SCAN+rVV10": 0.29, "range": "0.09 eV, 36% of their mean size", "signs": "agree"}, "in_rev-vdW-DF2": {"move_off_the_site_Å": 0.08, "height_over_the_clean_face's_outermost_atoms_Å": -1.52, "nearest_neighbours_Å": {"Si": [2.5, 2.5, 2.5, 2.59, 2.59, 2.59], "Ni": [2.56, 2.57, 2.57, 2.57]}, "bader_charge_e": -0.99, "largest_move_of_a_film_atom_Å": 0.31, "it_and_its_neighbours_Å": "Ir 0.00 0.00 -1.52; Si -1.82 -1.05 -2.88; Si 0.00 2.10 -2.88; Si 1.82 -1.05 -2.88; Ni 0.00 0.00 -4.07; Ni 0.00 2.35 -0.49; Ni -2.04 -1.18 -0.49; Ni 2.04 -1.18 -0.49; Si -1.88 1.08 -0.10; Si 1.88 1.08 -0.10; Si 0.00 -2.17 -0.10"}}, {"site_under_the_outermost_atoms_Å": 3.0, "the_guest_lies": "in the site", "formation_energy_eV": {"rev-vdW-DF2": 0.25, "RPBE": 0.2, "BEEF-vdW": 0.18, "r²SCAN+rVV10": 0.37, "range": "0.19 eV, 76% of their mean size", "signs": "agree"}, "energy_over_that_at_4.6_Å_eV": {"rev-vdW-DF2": 0.34, "RPBE": 0.32, "BEEF-vdW": 0.32, "r²SCAN+rVV10": 0.3, "range": "0.04 eV, 13% of their mean size", "signs": "agree"}, "in_rev-vdW-DF2": {"move_off_the_site_Å": 0.17, "height_over_the_clean_face's_outermost_atoms_Å": -2.87, "nearest_neighbours_Å": {"Si": [2.49, 2.49, 2.49, 2.68, 2.69, 2.69], "Ni": [2.58, 2.58, 2.58, 2.62]}, "bader_charge_e": -0.91, "largest_move_of_a_film_atom_Å": 0.47, "it_and_its_neighbours_Å": "Ir 0.00 0.00 -2.87; Si -1.81 1.05 -1.52; Si 0.00 -2.09 -1.52; Si 1.81 1.05 -1.52; Ni -2.03 1.18 -3.93; Ni 0.00 -2.35 -3.93; Ni 2.04 1.17 -3.93; Ni 0.00 0.00 -0.25; Si -1.84 -1.06 -4.51; Si 1.84 -1.06 -4.51; Si 0.00 2.12 -4.51"}}, {"site_under_the_outermost_atoms_Å": 4.6, "the_guest_lies": "in the site", "formation_energy_eV": {"rev-vdW-DF2": -0.09, "RPBE": -0.13, "BEEF-vdW": -0.14, "r²SCAN+rVV10": 0.07, "range": "0.21 eV, 195% of their mean size", "signs": "differ"}, "in_rev-vdW-DF2": {"move_off_the_site_Å": 0.01, "height_over_the_clean_face's_outermost_atoms_Å": -4.62, "nearest_neighbours_Å": {"Ni": [2.52, 2.6, 2.6, 2.6], "Si": [2.53, 2.53, 2.53, 2.59, 2.59, 2.59]}, "bader_charge_e": -0.93, "largest_move_of_a_film_atom_Å": 0.31, "it_and_its_neighbours_Å": "Ir 0.00 0.00 -4.62; Ni 0.00 0.00 -7.15; Si 1.83 -1.06 -6.00; Si -1.83 -1.06 -6.00; Si 0.00 2.12 -6.00; Si 1.82 1.05 -3.11; Si 0.00 -2.11 -3.11; Si -1.82 1.05 -3.11; Ni 0.00 2.41 -3.64; Ni 2.09 -1.20 -3.64; Ni -2.09 -1.20 -3.64"}}], "run_times": ["rev-vdW-DF2 single points on a crystal at several volumes in VASP, 3 runs (1 to 3 atoms): 359 to 471 s each on 16 vCPUs (AMD EPYC).", "RPBE single points on a crystal at several volumes in VASP, 3 runs (1 to 3 atoms): 23 to 51 s each on 16 vCPUs (AMD EPYC).", "BEEF-vdW single points on a crystal at several volumes in VASP, 3 runs (1 to 3 atoms): 226 to 430 s each on 16 vCPUs (AMD EPYC, Intel Xeon).", "r²SCAN+rVV10 single points on a crystal at several volumes in VASP, 3 runs (1 to 3 atoms): 80 to 367 s each on 16 vCPUs (AMD EPYC).", "a search with the learned potential PET-MAD, 5 runs (48 atoms): 31 to 70 s each on 16 vCPUs (AMD EPYC, Intel Xeon).", "rev-vdW-DF2 relaxation of a slab in VASP, with the learned potential PET-MAD choosing the steps, 6 runs (48 atoms): 231 to 423 s each on 16 vCPUs (AMD EPYC).", "rev-vdW-DF2 single point on a slab in VASP, with Bader's charges by critic2, 5 runs (48 atoms): 250 to 613 s each on 16 vCPUs (AMD EPYC, Intel Xeon).", "RPBE, BEEF-vdW and r²SCAN+rVV10 single points on a slab in VASP, 5 runs (48 atoms): 1,618 to 2,238 s each on 16 vCPUs (AMD EPYC).", "rev-vdW-DF2 test for spin in VASP, 5 runs (48 atoms): 429 to 765 s each on 16 vCPUs (AMD EPYC, Intel Xeon)."]}